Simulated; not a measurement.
{"formula": "CrTe2", "space_group": "P-3m1", "property": "plasma frequency and Fermi velocity", "method": {"name": "r²SCAN+rVV10", "program": "The DFT code and BoltzTraP2 26.3.1", "known_error": "In our tests on 28 metals, its plasma frequencies missed the measured ones by 13% in the median and were mostly too high, most of all in the magnets Fe and FeSn, at 1.7 and 2.6 times the measured."}, "notes": ["BoltzTraP2 interpolated the bands from 318 irreducible k-points. The sums over the Fermi surface are at 300 K, without spin–orbit coupling. The plasma frequency is Drude's, unscreened. All electrons are taken to have one mean free path λ, which isn't calculated. Correlations that make electrons heavier are left out.", "These are the figures of the magnetic order that is given, and can change much with that order.", "The remaining notes are on the crystal's structure and ground state.", "r²SCAN+rVV10 can give a metal moments that are too large, or that the real one lacks, and can choose the wrong order.", "r²SCAN's large moments on Cr made several metals' volumes over 5% too large in our tests."], "caution": "The crystal's structure or ground state is in some doubt; see the notes after the results.", "structure": {"cell": {"a": 3.837, "c": 6.116}, "sites": [["Cr", "1a", 0, 0, 0], ["Te", "2d", "1/3", "2/3", 0.2517]], "relaxed_in": "r²SCAN+rVV10", "starting_structure": "a calculated one from the Materials Project"}, "values": {"plasma_frequency_eV": 4.31, "rms_fermi_velocity_1e5_m_per_s": 6.55, "resistivity_times_mean_free_path_1e-16_ohm_m2": 17.9, "lowest_plasma_frequency_eV": 3.39, "highest_plasma_frequency_eV": 4.7, "resistivity_times_mean_free_path_along_best_axis_1e-16_ohm_m2": 15.0, "resistivity_times_mean_free_path_along_worst_axis_1e-16_ohm_m2": 28.7, "spin_polarisation_of_current_percent": 21}, "ground_state": {"method": "r²SCAN+rVV10", "program": "dft", "energy_above_hull_meV_per_atom": 18, "magnetic_order": "ferromagnetic", "kind_of_order_is_decided_in_this_method": false}, "notes_on_the_results": {"notes": ["The plasma frequency is 4.70 eV in the ab plane and 3.39 along c, with a root mean square of 4.31.", "The resistivity times λ is 15.0 × 10⁻¹⁶ Ω m² in the ab plane and 28.7 along c, with a harmonic mean of 17.9.", "The mean plasma frequency is 3.35 eV for the majority spin and 2.71 eV for the minority spin, which add in squares. In these sums the two spins have 0.28 and 0.15 states per eV and atom, with root-mean-square velocities of 6.36 and 6.87 × 10⁵ m/s. With one relaxation time, the current's spin polarisation is 21%, in favour of the majority spin.", "The remaining notes are on the crystal's structure and ground state.", "The magnetic order is undecided, since the lowest states are too close to rank with confidence."]}, "run_times": {"this_property": ["r²SCAN+rVV10 single point with band energies, 3 runs (3 atoms, 3,468 k-points, spin-polarised): from 15 s (bands at 119 k-points) to 22 s (bands at 318 k-points) on 16 vCPUs (Intel Xeon), summing to 58 s.", "BoltzTraP2, band interpolation and Boltzmann transport, 2 runs (3 atoms, 6 bands): 12 s (119 irreducible k-points) and 13 s (318 irreducible k-points) on 4 vCPUs (AMD EPYC).", "Together these used 17 vCPU-minutes."]}}